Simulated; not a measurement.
{"material": "Ni2NbGa", "space_group": "Fm-3m (225)", "method": "Plane-wave PAW DFT in our DFT code, on a perfect, fully ordered crystal, which may really be disordered, or stable only at another pressure or temperature. The main method, r²SCAN, relaxed it at 0 K within its space group, and searched its primitive cell for a lower electronic or magnetic state. Its Fermi surface is in r²SCAN, PBEsol, LAK (the meta-GGA of Lebeda, Aschebrock and Kümmel), HSE06 and r²SCAN with spin–orbit coupling, all from that structure and any moments, with no further search. Spin–orbit coupling is left out unless it's named. The interpolated bands were cut into sheets at a row of energies, for a thermal mean at 295 K, and Chambers's formula was summed over the electrons' semiclassical orbits on them, without magnetic breakdown. Except in any section on phonons, the scattering isn't calculated. Every state is assumed to have either the same mean free path λ or the same relaxation time, whose size then cancels from the weak-field Hall coefficient.", "definitions": "The Hall tensor R is that of E = (R B) × J, and is negative for electrons. Its mean is a third of its trace. The Hall density is 1/|eR|, from that mean, and counts the carriers only for a single round pocket. ρλ is the resistivity times an equal path, and its mean is that of the mean conductivity. The Hall mobility is the size of the mean R over the mean resistivity, so in an anisotropic metal it mixes directions. It's left out where the anisotropy is extreme, or puts it above the mobility for every choice of axes. The ballistic conductance is per area of the named plane. x lies along a, y in the plane of a and b, and z at right angles to both.", "tests": "Our tests, as shares of a Hall tensor's largest component (or of 0.5e-10 m³/C, if that is more), for assumed scattering: in the main method, finer meshes and sheets moved about 4,000 metals' tensors at 0 K by a median 0.3%, about one in 100 by over 10%, and the worst by 56%. Our own sum over the triangles stands in for the orbits where the usual sheets failed, where ρλ differs over tenfold between directions, or where the tensors at 0 and 295 K lie very far apart. In PBEsol, VASP with BoltzTraP2 repeated 131 cells of up to 8 atoms within a median 2.5% for equal paths and 5% for equal times, though a tenth were over about 20% off, and the worst 73%. The finer settings moved the mean transverse magnetoresistance at 100 T nm by a median 0.3% of itself and up to 20%, where it's over 0.001%. HSE06's k-mesh is twice as coarse as the others', and neither it nor the phonons' meshes were tested.", "lab_check": "Our Hall coefficients missed their lab check, which was fixed beforehand for equal paths. In 15 nonmagnetic compounds at room temperature, two of them silicides and none an aluminide, the main method's differed from the measured ones by a median 59%, with one sign wrong, and 5 of 14 elements' signs were wrong too. For equal times the compounds' differed by 57%, with no sign wrong. With the phonons' own scattering they differed by 39%, with no sign wrong, in the 14 that gave a value. Most of the measurements are of films or were read off figures, and three doubtful ones were left out. Other studies of three of our worst misses, which we looked for only afterwards, differ from those used by up to tenfold and lie nearer to ours, so these figures may overstate our errors up to twofold.", "series": ["Crystals in Fm-3m with 1 Ga, 2 Ni and 1 X in the primitive cell: Hall coefficients", "Crystals in Fm-3m with 1 Nb, 2 Ni and 1 X in the primitive cell: Hall coefficients"], "doubts": ["Some of these results are doubtful; see the notes after them."], "with_the_phonons'_scattering": {"method": "The linearised Boltzmann equation was solved at 295 K, at each functional's own 0 K lattice and without spin–orbit coupling, with harmonic phonons and their couplings from density-functional perturbation theory. It leaves out thermal expansion, anharmonicity, defects and all other scattering. The mean free path is ρλ over the resistivity, averaged over three axes.", "no_result": {"r²SCAN": "Its harmonic phonons have imaginary modes, of up to 6i meV, beside which the scattering has no converged value.", "PBEsol": "Its harmonic phonons have imaginary modes, of up to 6.9i meV, beside which the scattering has no converged value.", "RPBE": "Its harmonic phonons have imaginary modes, of up to 5.7i meV, beside which the scattering has no converged value."}}, "Hall_coefficient_at_295_K_for_assumed_scattering_1e-10_m3_C": {"r²SCAN": {"equal_mean_free_paths": 3.0, "equal_relaxation_times": 1.6}, "PBEsol": {"equal_mean_free_paths": 3.02, "equal_relaxation_times": 1.66}, "LAK": {"equal_mean_free_paths": 3.04, "equal_relaxation_times": 1.66}, "HSE06": {"equal_mean_free_paths": 3.42, "equal_relaxation_times": 1.98}, "r²SCAN with spin–orbit coupling": {"equal_mean_free_paths": 3.01, "equal_relaxation_times": 1.6}}, "its_mean_for_equal_paths": {"sign": "All 5 methods with a value have it positive, though they share that assumption.", "range_across_methods_1e-10_m3_C": 0.42, "as_percent_of_their_mean_size": 14.0}, "from_that_mean": {"r²SCAN": {"sign": "as of holes", "Hall_density_1e22_per_cm3": 2.08, "Hall_density_per_atom": 0.271, "Hall_mobility_for_each_nm_of_path_cm2_V_s": 2.4}, "PBEsol": {"sign": "as of holes", "Hall_density_1e22_per_cm3": 2.07, "Hall_density_per_atom": 0.27, "Hall_mobility_for_each_nm_of_path_cm2_V_s": 2.39}, "LAK": {"sign": "as of holes", "Hall_density_1e22_per_cm3": 2.05, "Hall_density_per_atom": 0.268, "Hall_mobility_for_each_nm_of_path_cm2_V_s": 2.43}, "HSE06": {"sign": "as of holes", "Hall_density_1e22_per_cm3": 1.82, "Hall_density_per_atom": 0.238, "Hall_mobility_for_each_nm_of_path_cm2_V_s": 2.51}, "r²SCAN with spin–orbit coupling": {"sign": "as of holes", "Hall_density_1e22_per_cm3": 2.07, "Hall_density_per_atom": 0.271, "Hall_mobility_for_each_nm_of_path_cm2_V_s": 2.4}}, "by_band_in_r²SCAN_for_equal_paths": {"about": "The bands near the Fermi level, upwards in energy, but for those with next to no part. Two that a screw axis sticks together on a face of the zone count as one.", "bands": [{"percent_of_the_conductivity": 59.5, "part_of_the_mean_Hall_coefficient_1e-10_m3_C": 5.27}, {"percent_of_the_conductivity": 40.5, "part_of_the_mean_Hall_coefficient_1e-10_m3_C": -2.27}]}, "magnetoresistance": {"about": "The rise of the resistivity in a field, in % and to no finer than 0.001, for equal paths. It depends only on the field times the path. A mean is over fields and currents along x, y and z. These values have no lab check.", "transverse_mean": {"r²SCAN": {"100 T nm": 0.58, "1000 T nm": 35.0}, "PBEsol": {"100 T nm": 0.61, "1000 T nm": 35.0}, "LAK": {"100 T nm": 0.57, "1000 T nm": 34.0}, "HSE06": {"100 T nm": 0.66, "1000 T nm": 38.0}, "r²SCAN with spin–orbit coupling": {"100 T nm": 0.56, "1000 T nm": 34.0}}, "longitudinal_mean": {"r²SCAN": {"100 T nm": 0.21, "1000 T nm": 4.1}, "PBEsol": {"100 T nm": 0.23, "1000 T nm": 4.7}, "LAK": {"100 T nm": 0.19, "1000 T nm": 3.7}, "HSE06": {"100 T nm": 0.21, "1000 T nm": 3.9}, "r²SCAN with spin–orbit coupling": {"100 T nm": 0.18, "1000 T nm": 4.0}}}, "Fermi_surface": {"r²SCAN": {"rho_lambda_1e-16_ohm_m2": 12.5, "mean_speed_1e5_m_s": 3.97, "ballistic_conductance_1e15_S_m2": {"(001)": 0.576, "(110)": 0.596, "(111)": 0.619}}, "PBEsol": {"rho_lambda_1e-16_ohm_m2": 12.6, "mean_speed_1e5_m_s": 3.7, "ballistic_conductance_1e15_S_m2": {"(001)": 0.571, "(110)": 0.591, "(111)": 0.613}}, "LAK": {"rho_lambda_1e-16_ohm_m2": 12.5, "mean_speed_1e5_m_s": 3.96, "ballistic_conductance_1e15_S_m2": {"(001)": 0.574, "(110)": 0.594, "(111)": 0.618}}, "HSE06": {"rho_lambda_1e-16_ohm_m2": 13.6, "mean_speed_1e5_m_s": 5.42, "ballistic_conductance_1e15_S_m2": {"(001)": 0.523, "(110)": 0.548, "(111)": 0.569}}, "r²SCAN with spin–orbit coupling": {"rho_lambda_1e-16_ohm_m2": 12.5, "mean_speed_1e5_m_s": 3.96, "ballistic_conductance_1e15_S_m2": {"(001)": 0.575, "(110)": 0.595, "(111)": 0.619}}}, "at_0_K": {"Hall_coefficient_1e-10_m3_C": {"r²SCAN": {"equal_mean_free_paths": 3.05, "equal_relaxation_times": 1.69}}, "largest_change_of_a_component_with_finer_meshes_and_sheets_in_r²SCAN": {"equal_mean_free_paths": {"1e-10_m3_C": 0.004, "percent_of_the_largest_component": 0.1}, "equal_relaxation_times": {"1e-10_m3_C": 0.001, "percent_of_the_largest_component": 0.0}}}, "copper_calculated_likewise": {"Hall_coefficient_at_295_K_1e-10_m3_C": {"with_the_phonons'_scattering": {"r²SCAN": -0.399, "PBEsol": -0.389, "RPBE": -0.477}, "equal_mean_free_paths": {"r²SCAN": -0.357, "PBEsol": -0.358, "LAK": -0.35, "HSE06": -0.375}, "equal_relaxation_times": {"r²SCAN": -0.452, "PBEsol": -0.453, "LAK": -0.444, "HSE06": -0.472}}, "transverse_magnetoresistance_at_100_T_nm_percent": {"r²SCAN": 0.027, "PBEsol": 0.027, "LAK": 0.027, "HSE06": 0.028}}, "structure_in_r²SCAN": {"conventional_cell": {"lengths_A": [5.9337, 5.9337, 5.9337], "angles_deg": [90.0, 90.0, 90.0]}, "primitive_vectors_A": [[0.0, 2.9668, 2.9668], [2.9668, 0.0, 2.9668], [2.9668, 2.9668, 0.0]], "fractional_sites": [["Ni", 0.25, 0.25, 0.25], ["Ni", 0.75, 0.75, 0.75], ["Nb", 0.0, 0.0, 0.0], ["Ga", 0.5, 0.5, 0.5]]}, "notes_on_the_results": {"doubts": ["In HSE06 the program warned of a possible lower state, with a gap or unpaired spins, though true metals can get that warning too. None was searched for.", "Its lattice has imaginary harmonic phonons at 295 K in r²SCAN, PBEsol and RPBE, of up to 6.9i meV. Whether the real crystal keeps this structure wasn't calculated. In PBEsol the program warned that its phonons hadn't converged with their meshes."]}, "run_times": ["r²SCAN relaxation of the crystal, with a search for lower electronic states, in our DFT code (4 atoms): 35 s on 32 vCPUs (AMD EPYC).", "r²SCAN Fermi sheets at 295 K, with their orbits in a magnetic field, in our DFT code (4 atoms): 271 s on 16 vCPUs (Intel Xeon).", "r²SCAN Fermi sheets at 0 K, with their orbits in a magnetic field, in our DFT code, 2 runs (4 atoms): 18 to 20 s each on 16 vCPUs (AMD EPYC 9755, Intel Xeon).", "PBEsol Fermi sheets at 295 K, with their orbits in a magnetic field, in our DFT code (4 atoms): 110 s on 16 vCPUs (Intel Xeon).", "LAK Fermi sheets at 295 K, with their orbits in a magnetic field, in our DFT code (4 atoms): 147 s on 16 vCPUs (Intel Xeon).", "HSE06 Fermi sheets at 295 K, with their orbits in a magnetic field, in our DFT code (4 atoms): 65 s on 16 vCPUs (AMD EPYC).", "r²SCAN with spin–orbit coupling Fermi sheets at 295 K, with their orbits in a magnetic field, in our DFT code (4 atoms): 37 s on 16 vCPUs (AMD EPYC).", "r²SCAN phonons and their Hall coefficient, in our DFT code (4 atoms): 825 s on 32 vCPUs (Intel Xeon).", "PBEsol relaxation of the crystal, with a search for lower electronic states, in our DFT code (4 atoms): 30 s on 32 vCPUs (AMD EPYC 9755).", "PBEsol phonons and their Hall coefficient, in our DFT code (4 atoms): 796 s on 32 vCPUs (AMD EPYC 9755).", "RPBE relaxation of the crystal, with a search for lower electronic states, in our DFT code (4 atoms): 50 s on 32 vCPUs (Intel Xeon).", "RPBE phonons and their Hall coefficient, in our DFT code (4 atoms): 677 s on 32 vCPUs (AMD EPYC 9755)."]}